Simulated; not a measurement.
{"formula": "MgSb2O4", "space_group": "P4_2/mbc", "property": "point defect", "of": {"defect": "Sb on Mg's site"}, "method": {"name": "HSE06 supercell at one k-point, with the atoms held where r²SCAN left them after a search in PBEsol, and corrected for its size", "program": "VASP 6.6.1, with our DFT code for the band gap and the permittivities, and pydefect 0.10.1 for the correction", "known_error": "This sort of defect wasn't checked systematically, but donors' levels deeper than 0.1 eV were 0.3 eV from measured ones on average, and anion vacancies' 0.5 eV."}, "notes": ["Charges from +3 to −1 were calculated, in a supercell of 56 atoms whose images lie 10.4 Å apart. There, at one mean-value k-point, away from Γ, VASP relaxed 17 defect structures with PBEsol, and then, with r²SCAN, the best at each charge that the defect held. A relaxation stops, often at its first step in the second functional, once it is predicted to gain under 4 meV more in the first or 8 meV in the second, and that gain is counted. One that runs out of steps may have up to 50 meV left. The size correction (after Kumagai and Oba) uses a static permittivity of 8.3 to 10.5 by axis.", "Only the nearest neighbours are listed, so longer bonds may be left out.", "The remaining notes are on the crystal's structure and ground state.", "The gap in r²SCAN is typically 20 to 30% too narrow, by our tests."], "caution": "Some of these results are doubtful; see the notes after them.", "values": {"host_band_gap_eV": 3.42, "stable_charges": [3, 1, -1], "transition_levels": [{"charges": "+3/+1", "above_valence_band_eV": 1.83, "below_conduction_band_eV": 1.59}, {"charges": "+1/-1", "above_valence_band_eV": 2.93, "below_conduction_band_eV": 0.5}]}, "structure": {"cell": {"a": 8.506, "c": 5.957}, "sites": [["Mg", "4d", 0, 0.5, 0.25], ["Sb", "8h", 0.1651, 0.1751, 0], ["O", "8g", 0.1773, 0.6773, 0.25], ["O", "8h", 0.1341, 0.4002, 0]], "relaxed_in": "r²SCAN", "starting_structure": "a calculated one from the Materials Project"}, "ground_state": {"method": "r²SCAN", "program": "our DFT code", "energy_above_hull_meV_per_atom": 0, "magnetic_order": "none"}, "notes_on_the_results": {"notes": ["VASP then ran HSE06 on five of the defect's structures and on the perfect cell, with the atoms held. Those are the states that were stable in r²SCAN or might become so, and the hybrid hasn't tested any other charge. The valence-band top is the perfect cell's highest level, moved by r²SCAN's step from its k-point to the true top, and the gap of 3.4 eV is HSE06's by our DFT code. These values leave out spin–orbit coupling, which narrows the ground state's gap by 0.02 eV.", "As the Fermi level rises through the gap, the defect's charge goes from +3 to +1, then −1. (+3/+1) lies 1.83 eV above the valence-band top and 1.59 eV below the conduction-band bottom. It takes more than one electron at once (negative U), and there the charge +2 lies 0.32 eV higher. (+1/−1) lies 2.93 eV above the valence-band top and 0.50 eV below the conduction-band bottom. It takes more than one electron at once (negative U), and there the charge 0 lies 0.27 eV higher.", "Counting from the valence-band top, the study from r²SCAN's energies, in the same gap, has (+3/+1) at 1.80 eV; (+1/−1) at 2.85 eV.", "At a charge of +3, it has 6 O at 1.97 to 2.07 Å, where Mg had 6 O at 2.06 to 2.13 Å. At a charge of +1, it has 5 O at 2.03 to 2.35 Å, where Mg had 6 O at 2.06 to 2.13 Å (of which 1 O is now 2.71 Å away), and 2 O atoms have moved 0.6 to 0.7 Å off their sites. At a charge of −1, it has 4 O at 2.02 to 2.41 Å, where Mg had 6 O at 2.06 to 2.13 Å (of which 2 O are now 2.67 to 2.92 Å away), and lies 0.6 Å off the site, and one O atom has moved 1.4 Å off its site.", "HSE06 often makes so wide a gap too narrow, by a few tenths of an eV or, in the widest, by over 2 eV, so levels may lie further from one edge or both than is given, and one just inside the true gap may be missed."]}, "run_times": {"this_property": ["Our DFT code, r²SCAN single point (28 atoms, 24 k-points): 15 s on 4 vCPUs (Intel Xeon Platinum 8175M).", "Our DFT code, HSE06 single point (28 atoms, 36 k-points): 1.9 min on 16 vCPUs (AMD EPYC).", "Our DFT code, r²SCAN single point with band energies (28 atoms, 54 k-points, bands at 4 k-points): 14 s on 4 vCPUs (Intel Xeon 6975P-C).", "Our DFT code, r²SCAN DFPT Γ-point phonons, permittivity and Born charges with their ground state (28 atoms, 54 k-points, further k-points of its own for the field's response): 5.7 min on 4 vCPUs (AMD EPYC 9R45).", "pydefect, finite-size charge corrections, 22 runs: 2 to 4 s each on 4 vCPUs, summing to 54 s.", "Its runs, timed or not, include those on the perfect crystal, and the semilocal search for the defect's structures."]}}